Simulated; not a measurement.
{"formula": "TiVS3", "space_group": "R-3", "property": "effective masses", "method": {"name": "r²SCAN without spin–orbit coupling or phonons, as the bare bands' conductivity masses, averaged over each edge's carriers at 300 K", "program": "The DFT code and BoltzTraP2 26.3.1", "known_error": "We have no test on magnets, whose masses depend strongly on the functional."}, "notes": ["A carrier's mass is the harmonic mean over directions.", "The distance to the next band is the least at one k-point, among the states within 0.1 eV of the edge.", "The moments are held in their order, which a real crystal may have lost at 300 K. Another order, even of nearly the same energy, can halve or double a heavy mass.", "The remaining notes are on the crystal's structure and ground state.", "r²SCAN can choose the wrong magnetic order, or give one to a crystal that really has none."], "caution": "Some of these results are doubtful; see the notes after them.", "structure": {"cell": {"a": 6.048, "c": 16.766}, "sites": [["Ti", "6c", 0, 0, 0.1651], ["V", "6c", 0, 0, 0.3384], ["S", "18f", 0.0039, 0.327, 0.7503]], "relaxed_in": "r²SCAN", "starting_structure": "a calculated one from the Alexandria database"}, "values": {"electron_mass_mₑ": 1.9, "electron_masses_by_direction_mₑ": {"in the ab plane": 2.3, "along c": 1.5}, "electron_density_of_states_mass_mₑ": 3.5, "effective_density_of_conduction_states_at_300_K_per_cm3": 1.6e+20, "distance_to_the_next_conduction_band_of_its_spin_eV": 0.02, "hole_mass_mₑ": 0.93, "hole_masses_by_direction_mₑ": {"in the ab plane": 0.8, "along c": 1.4}, "hole_density_of_states_mass_mₑ": 3.3, "effective_density_of_valence_states_at_300_K_per_cm3": 1.5e+20, "distance_to_the_next_valence_band_of_its_spin_eV": 0.18}, "ground_state": {"method": "r²SCAN", "program": "dft", "energy_above_hull_meV_per_atom": 39, "magnetic_order": "antiferromagnetic"}, "notes_on_the_results": {"notes": ["The gap of these bands, 0.18 eV, is well under HSE06's, 1.02, but HSE06 can overstate the gaps of such compounds, so either may be the nearer.", "The real crystal may be a metal, without these band edges.", "The magnetic cell is twice as large as the crystal's primitive cell. That folds the bands, so the next band can be the same one, brought from another wavevector.", "A check of the slopes at some points suggests that the interpolation makes the electrons about 10% too heavy.", "The remaining notes are on the crystal's structure and ground state.", "The crystal's relaxation began in space group P-1 with 10 atoms in the primitive cell, and ended within 0.03 Å of the higher symmetry of space group R-3.", "Calculated moments can open a gap as narrow as this crystal's in one that is really a metal, as r²SCAN's do in TaSe₂, though a real gap may also be wider."]}, "run_times": {"this_property": ["r²SCAN single point with band energies, 6 runs (20 atoms, 108 k-points, spin-polarised): from 16 s (bands at 1 k-point) to 52 s (bands at 320 k-points) on 16 vCPUs, summing to 4.1 min.", "BoltzTraP2, band interpolation and Boltzmann transport (20 atoms, 18 bands, 581 irreducible k-points): 16 s on 4 vCPUs (AMD EPYC).", "Together these used 66 vCPU-minutes."]}}